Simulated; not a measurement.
{"formula": "AgMg3Se4", "space_group": "Pm-3m", "property": "optical response and colour of a metal", "method": {"name": "r²SCAN", "program": "dft", "known_error": "In our tests on 21 metals, its reflectance near 633 nm missed the measured one by 4 percentage points in the median, but by 19 to 28 in copper, TiN and AuAl₂, and in an earlier test by 38 in VN."}, "notes": ["The spectrum is that of independent particles, without local fields or spin–orbit coupling. The free electrons' damping isn't calculated, but taken as 0.1 eV. The transitions between bands are smeared by 0.1 eV, and their lifetimes, which would smooth peaks and dips, are left out.", "A reflectance is a flat surface's at normal incidence, and the colour is that of its mirror reflection in daylight. They and ε are means over polarisations. The film is free-standing and has that mean ε, and the sunlight is AM1.5G. The sphere is far smaller than the wavelength, and a value for a range is a mean over photon energy. The dip is the lowest clear local minimum from 390 to 750 nm, and its place is only rough.", "The lowest plasmon is taken as the first energy at which ε₁ rises through zero with an ε₂ under 2, or under 5 if that zero is sharp. The strongest peak of energy loss can lie far higher."], "values": {"unscreened_plasma_energy_of_free_electrons_eV": 3.25, "lowest_plasmon_eV": 1.22, "interband_onset_eV": null, "width_of_clear_window_above_plasmon_eV": 0.0, "reflectance_percent": {"450 nm": 13, "550 nm": 7, "633 nm": 12, "650 nm": 12}, "permittivity_at_633_nm": {"ε1": 2.2, "ε2": 2.4}, "dip_in_reflectance": {"wavelength_nm": 550, "reflectance_percent": 7}, "interband_ε2": {"0.5 eV": 12, "0.75 eV": 6.8, "1 eV": 1.5, "1.25 eV": 1.6, "1.5 eV": 4.0, "2 eV": 2.2, "3 eV": 0.22, "5 eV": 8.4}, "colour_CIELAB": {"L*": 37, "a*": 13, "b*": -10, "C*": 17}, "sunlight_absorbed_by_an_opaque_piece_percent": 71, "daylight_through_a_10_nm_film_percent": 86, "absorption_of_a_small_sphere_in_water_um2_per_um3": {"400 to 700 nm": 6.1, "700 to 1350 nm": 22}, "mean_interband_ε2_from_800_to_2500_nm": 4.9}, "structure": {"cell": {"a": 5.477}, "sites": [["Ag", "1a", 0, 0, 0], ["Mg", "3c", 0, 0.5, 0.5], ["Se", "1b", 0.5, 0.5, 0.5], ["Se", "3d", 0.5, 0, 0]], "relaxed_in": "r²SCAN", "starting_structure": "a calculated one, made by putting other elements into a structure from the Materials Project or the Crystallography Open Database and relaxing it with the learned potential PET-OMat"}, "ground_state": {"method": "r²SCAN", "program": "dft", "energy_above_hull_meV_per_atom": 22, "magnetic_order": "none"}, "notes_on_the_results": {"notes": ["With the transitions between bands, the lowest plasmon lies at 1.22 eV, where the mean ε₁ rises through zero and ε₂, with the free electrons' part, is 1.8.", "Up to 8 eV, the mean ε₂ of the transitions between bands has local peaks of 13 at 0.6 eV, 4.2 at 1.5 eV, 12 at 5.9 eV and 9.0 at 7.4 eV. It is already over 1 at 0.3 eV, the lowest energy that is looked at, so no onset is given. But it falls under 1 higher up. Counting only energies below 5 eV, it stays there longest from 2.25 eV, and that stretch ends at 3.68 eV. It is over 1 at the plasmon, so no clear window, in which it would stay under 1, opens there.", "Between 0.5 and 5 eV, a small sphere of it in water absorbs with its most prominent peak at 1.10 eV, where its cross-section for each volume is 66 μm² per μm³ and ε is −3.4 + 1.8i. The sphere's plasmon needs ε₁ near −3.5 and a small ε₂."]}, "run_times": {"this_property": ["r²SCAN single point with independent-particle optics (8 atoms, 500 k-points, 105 bands, k·p interpolation between the k-points): 36 s on 4 vCPUs (AMD EPYC)."]}}